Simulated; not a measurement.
{"title": "Diffusion of Ge through Re, by vacancies", "series": ["Ge in elemental metals, on the host's site", "Guests in Re, on the host's site"], "method": "Plane-wave PAW DFT in our DFT code, in a neutral periodic cell of the ideal crystal, of fixed size, at 0 K, with no zero-point energy or spin–orbit coupling. The learned potential PET-OMat-S 1.0 proposed starting structures, and gives none of the values. r²SCAN relaxed them with quicker settings: a 2×2×2 k-mesh, a smearing of 0.2 eV, coarser grids, larger cores for a host's late metals, and plane waves that fade out around 390 eV. r²SCAN's energies are single points at those structures, on a 6×6×5 mesh (interpolated from a coarser one) with that cutoff at 450 eV and a search for lower electronic and magnetic states, and are extrapolated from a smearing of 0.1 eV to none. PBEsol, RPBE and optB86b-vdW gave single points on the coarse mesh, with spin only where r²SCAN has moments and with those structures stretched to each one's own lattice, and take r²SCAN's correction for the mesh.", "search": "The potential found 7 forms and tried 29 paths between them. r²SCAN then made 8 relaxations, screened the saddles that could matter by single points, and made 5 climbing-image elastic bands, from bent starts. No saddle's vibrations were calculated. The search allows one vacancy, within 5.0 Å of the guest, and at most one host atom on a wrong site, so it leaves out clusters of vacancies. This is diffusion through the perfect lattice, while in a real film grain boundaries are often much faster.", "definitions": "The migration barrier is the highest saddle of the lowest path found on which the guest can travel without end, over the defect's lowest form. The pair has to travel as a whole, so the vacancy must also get round the guest, or leave it and come back. A binding energy is positive where the two attract. The activation energies are the highest saddle over the lone guest on its site, with and without the cost of making the vacancy, and hold at low temperature while few guests are paired. But where a vacancy costs less than the binding energy, most guests on these sites are paired in equilibrium, so the one with equilibrium vacancies counts from the pair, and equals the migration barrier. Clusters aren't allowed for. A guest that prefers another sort of site has to pay that difference too. A removed host atom joins the host. A relaxation volume is by how much the defect would swell the crystal at a fixed shape (which the bulk modulus also assumes), and directions are on the conventional cell's three axes.", "known_errors": "Against measurements, the main method's activation energies were 7% off on average (0.23 eV, and at worst 32% too low, for Pt in Pt) for self-diffusion in 9 metals, and 6% off on average (0.22 eV, and at worst 17% too high, for Al in Zr) for 14 solutes in Ni, W, Ti and Zr. Differences between guests in one host were off by 0.28 eV, which is 74% of their mean size, and 10 of the 11 over 0.3 eV had the right sign. That misses our mark for the differences. The barrier wasn't checked apart from the other terms. In tests, a final mesh 1.6 times as dense moved 9 barriers by 0.01 eV on average (0.4% of their size, and 0.03 eV at most), and 21 vacancies' formation energies by 0.03 eV on average (1.4% of their size, and 0.13 eV at most). Cells of twice the size moved 14 barriers by 0.09 eV on average (3.0% of their size, and 0.39 eV at most), and 12 vacancies' formation energies by 0.07 eV on average (2.3% of their size, and 0.29 eV at most). VASP in our DFT code's place moved 7 barriers by 0.01 eV on average (0.3% of their size, and 0.02 eV at most), and 4 vacancies' formation energies by 0.01 eV on average (0.3% of their size, and 0.02 eV at most). The search can miss a lower path or form. Of 53 routes that a test searched again, twice as hard and with other potentials, 4 ended with a saddle or a resting form over 0.1 eV lower, and 2 with one that much higher, by up to 23% of the barrier. Binding energies are less sure in proportion. The denser mesh moved 7 of them by 0.03 eV on average (9% of their size, and 0.06 eV at most), and the larger cells moved 10 by 0.04 eV (10%, and 0.14 eV at most).", "host": {"name": "Re", "structure": "hexagonal close-packed", "space_group": "P6_3/mmc (194)", "r²SCAN lattice constants, Å": [2.759, 2.759, 4.46], "r²SCAN bulk modulus, GPa": 387, "supercell": "96 sites, at least 11.04 Å from their images"}, "values": {"migration barrier, eV": {"r²SCAN": 1.76, "PBEsol": 1.79, "RPBE": 1.67, "optB86b-vdW": 1.73}, "vacancy's formation energy, eV": {"r²SCAN": 3.25, "PBEsol": 3.49, "RPBE": 3.13, "optB86b-vdW": 3.33}, "activation energy with equilibrium vacancies, eV": {"r²SCAN": 4.63, "PBEsol": 4.87, "RPBE": 4.42, "optB86b-vdW": 4.67}, "binding energy of the lowest pair, eV": {"r²SCAN": 0.38, "PBEsol": 0.41, "RPBE": 0.38, "optB86b-vdW": 0.4}, "activation energy at a fixed concentration of vacancies, eV": {"r²SCAN": 1.38, "PBEsol": 1.38, "RPBE": 1.29, "optB86b-vdW": 1.33}, "r²SCAN binding energy of a pair 4.78 Å apart, partly with the quicker settings, eV": 0.03, "the path's highest hop that moves the guest": {"in which": "the guest moves 2.64 Å", "its top over the lowest pair, eV": {"r²SCAN": 0.86, "PBEsol": 0.83, "RPBE": 0.74, "optB86b-vdW": 0.75}}, "directions": "That barrier is for travel in all three dimensions.", "agreement": "r²SCAN, PBEsol, RPBE and optB86b-vdW put the migration barrier from 1.67 to 1.79 eV, a spread of 7% of r²SCAN's value."}, "rates": {"about": "Each is log₁₀ of a rate in s⁻¹, as ν exp(−E/kT) with that functional's energy. ν is 2.5 THz, the frequency in a sine-shaped well of the limiting hop's r²SCAN height, length and mass. That leaves out the entropy and the number of equivalent hops, which can add two or more decades, and an error of 0.1 eV is 0.75 decades at 400 °C.", "one pair's passages over the highest saddle": {"100 °C": {"r²SCAN": -11.3, "PBEsol": -11.7, "RPBE": -10.1, "optB86b-vdW": -10.9}, "400 °C": {"r²SCAN": -0.8, "PBEsol": -1.0, "RPBE": -0.1, "optB86b-vdW": -0.5}, "800 °C": {"r²SCAN": 4.2, "PBEsol": 4.0, "RPBE": 4.6, "optB86b-vdW": 4.3}}, "one guest atom's, with equilibrium vacancies": {"100 °C": {"r²SCAN": -50.2, "PBEsol": -53.4, "RPBE": -47.2, "optB86b-vdW": -50.6}, "400 °C": {"r²SCAN": -22.3, "PBEsol": -24.1, "RPBE": -20.7, "optB86b-vdW": -22.5}, "800 °C": {"r²SCAN": -9.4, "PBEsol": -10.5, "RPBE": -8.3, "optB86b-vdW": -9.5}}}, "the lowest form, in r²SCAN": {"form": "The guest is on a site of Re, 0.03 Å from its centre. Empty site: Re (2.8 Å from the guest).", "guest's nearest atoms' distances, Å": {"Re": [2.69, 2.74, 2.74, 2.75, 2.75, 2.75, 2.77, 2.77, 2.78, 2.79, 2.8]}, "guest's Bader charge, e": -0.17, "guest's Bader volume, Å³": 14.6, "guest's moment, μB": 0.0, "relaxation volume, Å³": -4.8, "atoms around the guest (x y z from it, Å)": "Re 1.37 -2.31 0.00; Re -1.40 -2.35 0.00; Re 1.42 -0.75 -2.23; Re 1.42 -0.75 2.23; Re 0.00 1.60 -2.23; Re 0.00 1.60 2.24; Re -1.39 -0.77 -2.27; Re -1.39 -0.77 2.27; Re -2.78 0.01 0.00; Re 1.40 2.41 0.00; Re -1.38 2.43 0.00"}, "the highest saddle, in r²SCAN": {"on a hop in which": "an atom of Re moves 2.67 Å", "that atom's nearest atoms' distances, Å": {"Re": [2.51, 2.52, 2.55, 2.99, 3.01, 3.04, 3.06], "Ge": [2.59]}, "guest's nearest atoms' distances, Å": {"Re": [2.59, 2.67, 2.68, 2.69, 2.7, 2.72, 2.72, 2.75, 2.78, 2.79, 2.92]}, "guest's Bader charge, e": -0.16, "guest's Bader volume, Å³": 13.6, "guest's moment, μB": 0.0, "relaxation volume, Å³": -3.5, "atoms around the guest (x y z from it, Å)": "Re 2.26 -0.44 1.17; Re -2.66 -0.03 0.07; Re -1.26 -0.83 -2.22; Re -1.22 2.40 0.08; Re 0.14 1.58 -2.19; Re -1.26 -2.41 0.08; Re -1.17 -0.80 2.33; Re 0.19 1.50 2.30; Re 1.56 -0.79 -2.17; Re 1.56 2.31 0.09; Re 1.46 -2.52 0.00"}, "path": {"about": "Energies here are r²SCAN's with the quicker settings, over form A, which is the lowest with the final ones. These hops can be repeated without end, and each round advances the guest by 2.23 Å along [0 0 1] on average.", "forms": {"A": {"energy, eV": 0.0, "form": "The guest is on a site of Re, 0.03 Å from its centre. Empty site: Re (2.8 Å from the guest)."}, "B": {"energy, eV": 0.01, "form": "The guest is on a site of Re, 0.05 Å from its centre. Empty site: Re (2.7 Å from the guest)."}}, "hops": [{"from": "A", "to": "B", "in which": "an atom of Re moves 2.67 Å", "top, eV": 1.78}, {"from": "B", "to": "B", "in which": "the guest moves 2.64 Å", "top, eV": 0.84}, {"from": "B", "to": "A", "in which": "an atom of Re moves 2.67 Å", "top, eV": 1.78}]}, "run_times": ["r²SCAN relaxation of the perfect supercell, in our DFT code (96 atoms): 49 s on 16 vCPUs (AMD EPYC).", "r²SCAN single points at the full cutoff, on the fine mesh with a search for lower electronic states, and on the coarse mesh, in our DFT code, 2 runs (95 to 96 atoms): 520 to 532 s each on 16 vCPUs (AMD EPYC).", "single points in PBEsol, RPBE, optB86b-vdW, in our DFT code, 2 runs (95 to 96 atoms): 114 to 126 s each on 8 vCPUs (AMD EPYC).", "relaxations of a reference crystal or molecule in each functional, in our DFT code, 4 runs (2 to 8 atoms): 7 to 20 s each on 8 vCPUs (AMD EPYC).", "a search for forms and paths with the learned potential PET-OMat-S 1.0, which only proposes structures (95 atoms): 147 s on 8 vCPUs (AMD EPYC).", "a stretch of the search for the lowest path, which is many r²SCAN relaxations and elastic bands, in our DFT code (95 atoms): 79 s on one H100.", "r²SCAN single points at the full cutoff, on the fine mesh with a search for lower electronic states, and on the coarse mesh, in our DFT code, 6 runs (95 to 96 atoms): 32 to 52 s each on one H100.", "single points in PBEsol, RPBE, optB86b-vdW, in our DFT code, 2 runs (95 to 96 atoms): 10 to 32 s each on one H100.", "a search for single sites' forms with the learned potential PET-OMat-S 1.0, which only proposes structures, 2 runs (95 to 96 atoms): 47 to 129 s each on 4 vCPUs (AMD EPYC).", "r²SCAN relaxations of one site, in our DFT code, 2 runs (95 to 96 atoms): 41 to 100 s each on 8 vCPUs (AMD EPYC, Intel Xeon 6975P-C)."]}